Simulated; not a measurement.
{"formula": "Y3Co2Ga4", "space_group": "C2/m", "property": "altermagnetism and spin splitting", "method": {"name": "r²SCAN", "program": "dft", "known_error": "Its classing of a given order agreed with a second analysis for all 137 antiferromagnets in our tests, so it is as sure as the calculated order and structure."}, "notes": ["In the calculated order, spins are opposed in half of the Co–Co pairs at 3.22 Å and in all at 4.25 Å. The real crystal's pattern can be another.", "The remaining notes are on the crystal's structure and ground state.", "r²SCAN puts the magnetic metals Cr, Fe and Co too low in energy beside many of their compounds, so one that has been made can seem unstable, most of all where that element is among its competing phases.", "r²SCAN can give a metal moments that are too large, or that the real one lacks, and can choose the wrong order."], "caution": "The crystal's structure or ground state is in some doubt; see the notes after the results.", "values": {"is_altermagnet": false, "largest_spin_moment_within_a_sphere_μB": 1.51}, "structure": {"cell": {"a": 10.523, "b": 4.249, "c": 8.198, "beta": 106.82}, "sites": [["Y", "2a", 0, 0, 0], ["Y", "4i", 0.3717, 0, 0.3115], ["Co", "4i", 0.3175, 0, 0.647], ["Ga", "4i", 0.1013, 0, 0.4112], ["Ga", "4i", 0.28, 0, 0.9244]], "relaxed_in": "r²SCAN", "starting_structure": "a calculated one from the Open Quantum Materials Database"}, "ground_state": {"method": "r²SCAN", "program": "dft", "energy_above_hull_meV_per_atom": 33, "magnetic_order": "antiferromagnetic"}, "notes_on_the_results": {"notes": ["It isn't an altermagnet, since a translation takes one spin's atoms to the other's, which makes the two spins' bands the same at every k-point. None of the orders that were searched is one.", "The remaining notes are on the crystal's structure and ground state.", "In its magnetic order, a distortion shifts atoms by up to 0.03 Å, which is averaged out in the structure that is given."]}}